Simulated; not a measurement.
{"property": "capture of carriers at a defect's level", "host": "monoclinic HfO₂", "formula": "HfO2", "space_group": "P2_1/c", "defect": "Au on a site of Hf", "symbol": "Au_Hf", "level": "(+1/0)", "series": ["Capture at the levels of Au_Hf in monoclinic HfO₂", "Capture at the (+1/0) level of Au_Hf in monoclinic HfO₂, alone and with a neighbouring defect", "Capture at the (+1/0) level of defects on a site of Hf in monoclinic HfO₂", "Capture at the (+1/0) level of Au on a cation's site, in several hosts"], "method": "Every value is calculated by DFT, and not measured, in our plane-wave PAW DFT code. Each is under its method's name: the screened hybrid HSE06; DD-r²SCAN, which is r²SCAN with a share of 1/ε∞ = 0.22 of unscreened exact exchange; the middle-range hybrid HISS; or plain r²SCAN, whose gap is too narrow. The cell has 144 sites, on r²SCAN's lattice, with one mean-value k-point and smooth cutoffs centred on 510 eV (HSE06 and HISS) and 540 eV (DD-r²SCAN and r²SCAN). Each charge's start came from a search of many sites, shapes and spins in r²SCAN and HSE06. HSE06 relaxed those starts. To find two states that a downhill path joins, one charge's structure is then given the other charge and relaxed. Each method relaxed both states at those spins, and followed each along the line through the minima, with closed shells kept unpolarised. Lower electronic states were searched for at both minima's structures, and not at the other points. The points take a looser SCF tolerance than the default, which moved a test's energy by under 0.2 meV. Where the carrier leaves its orbital on the defect, the difference of the two curves is extended as a straight line. Levels have Kumagai and Oba's correction (Phys. Rev. B 89, 195205), and count from that method's own band edges. The ions beyond the cell are added, as a second vibration that a point charge displaces, to the relaxation energies, Huang–Rhys factors, light, barriers and cross-sections. Cross-sections follow Alkauskas, Yan and Van de Walle (Phys. Rev. B 90, 075202), on each method's anharmonic curves. All take HSE06's electron–phonon coupling with the bands within 26 meV of the edge, uncorrected for the cell's charge, and a point charge's Sommerfeld factor at HSE06's harmonic mean mass. That analysis is by our own code. There is no spin–orbit coupling, dispersion term, vibrational entropy or narrowing of the gap by vibrations.", "lab_check": {"result": "This kind missed most of the marks that were set before it was compared with measurements. Only its levels passed. The figures are HSE06's, mostly for Si, Ge and GaN, and no gate oxide or silicon nitride was checked.", "levels": "Passed in HSE06 and DD-r²SCAN, and missed in the other two. 55 of 57 were found, and missed by 0.13 eV on average (10% of the gap), and by up to 0.67. DD-r²SCAN's missed by 0.13, HISS's by 0.18 and r²SCAN's by 0.28. Differences within a host missed by 0.14 eV, which is 90% of their mean size, though those over 0.2 eV had the right sign in 93% of pairs. The only three in oxides (Ga₂O₃ and ZnO) were all about 0.4 eV too shallow (34 to 71% of their depth). HSE06's gaps of GaN and AlN are 8% too narrow, and the other hybrids' 5 to 16% too wide. Oxides' gaps may be further off.", "relaxation_energies": "Missed. 20 were too large by 0.17 eV on average (53% of the measured mean), as an offset and not a factor, and the other hybrids' were larger still. In GaN about 0.07 eV of that comes from how the measured ones are defined. Changes within a host were good to 28%, and those over 0.1 eV had the right sign in 96% of pairs. Ten phonon energies were 37% too low, largely as they leave out the ions beyond the cell.", "light": "Missed. All 16 energies were too low, by 0.45 eV on average (17%; DD-r²SCAN's missed by 12% and HISS's by 11%) and by up to 1.3 in ZnO, though changes over 0.2 eV within a host all had the right sign. Ten widths in GaN were within 11% on average, but their order was unreliable.", "cross_sections": "Missed badly. 30 of 44 got a value. The 16 that release under three times their relaxation energy were off by a median factor of 10, and by up to 10⁵. The other 14 were off by a median factor of about 6,000, and by up to 10¹⁰ or more, nearly all too low, as were all 7 at attractive centres.", "barriers": "Missed. The cross-sections' own had a value for only 11, which missed by 0.02 eV on average, or as much as their size. Of the 16 classical barriers on the curves, 8 were under 0.1 eV, and the rest were 0.12 to 2.3 eV. So a high barrier or a small cross-section here doesn't show that the real capture is slow."}, "known_error": "A random sample, of 69 levels of 25 defects, was repeated in HSE06 in a cell about twice as large, at one k-point. In gaps over 2 eV the levels moved by 0.3% of the gap on average, the relaxation energies by 1.5% of their mean and the barriers by 5% of theirs. In narrower gaps those were 1.3%, 7% and 27%, the last mostly in a few cases. Cross-sections typically moved under twofold, but at worst by over 10⁵ (in Ge). By the later, fuller set of those repeats, about one in nine distances between the minima, and one in seven Huang–Rhys factors, moved by 10% or more. Searching 26 crossings in all coordinates changed their barriers by about 20% of their mean, and lowered 5 by over 0.1 eV. In a small cell, VASP's HSE06 repeated 172 sums of the two relaxation energies to 0.3% of their mean in the wider gaps, and to 0.5% in the narrower. In one more it ended in another electronic state, and was 55% higher. A barrier that rests on an extended curve is rough. Searching 47 defects again, with three times the random moves, found a state that was over 0.1 eV lower at 5 of their 154 stable charges (3%), all in oxides.", "definitions": "Q is the mass-weighted distance along the straight line from the higher charge's minimum (x = 0) to the lower's (x = 1). A charge's relaxation energy is its energy at the other's structure above its own minimum. Its phonon energy is from the cell's curvature along Q about that minimum, and its Huang–Rhys factor counts the phonons in its relaxation. A barrier on the curves is the least classical energy at which the two states meet, with the carrier at its band's edge. Tunnelling or a crossing off the line can make a real activation energy far lower, and a repulsive centre's field adds to it. Marcus's is (released − λ)²/4λ, for the mean relaxation energy λ, where the two are within twofold. A capture is inverted if it releases more than the final charge's relaxation energy. Light's energies are vertical ones, between the level and that band's edge. They're given where they lie in the gap and both charges keep the carrier on the defect, and don't show that it glows. A width is at half height, for a Gaussian. It takes one vibration along the line for all those in the cell, and so is narrower than they would give wherever soft and stiff ones both take part. A cross-section is for direct capture by many phonons alone, into one final structure, and is the coefficient over √(3kT/m), with the density-of-states mass. It leaves out capture through excited or hydrogen-like states, other vibrations, Auger capture and light, so a real one can be far larger. The carrier is taken to be in its band, though many oxides trap holes by themselves. A host's atom between the sites, with an empty site beside it, has sometimes just swung aside by about 1 Å, with its bonds whole. A small v is a vacancy.", "notes_with_values_in_HSE06_unless_they_name_another_method": ["In this host HSE06 traps a hole with no defect, about 0.11 eV from its band's edge. So a defect binds one only by as much as its level is deeper than that.", "Some of these results are doubtful; see the notes after them."], "band_gap_eV": {"HSE06": 5.72, "DD-r²SCAN": 6.58, "HISS": 6.58, "r²SCAN": 4.59}, "level_above_valence_band_eV": {"HSE06": 1.69, "DD-r²SCAN": 2.01, "HISS": 2.12, "r²SCAN": 1.08}, "distance_between_the_minima_u½Å": {"HSE06": 2.25, "DD-r²SCAN": 2.26, "HISS": 2.27, "r²SCAN": 2.16}, "longest_move_of_an_atom_Å": {"HSE06": 0.25, "DD-r²SCAN": 0.26, "HISS": 0.26, "r²SCAN": 0.24}, "part_of_each_relaxation_energy_from_ions_beyond_the_cell_eV": 0.28, "states": [{"charge": 1, "net_spin_μB": 0, "structure_in_HSE06": "One Au lies on a 7-fold site of Hf, with 6 O at 1.95 to 2.08 Å.", "relaxation_energy_eV": {"HSE06": 1.25, "DD-r²SCAN": 1.29, "HISS": 1.41, "r²SCAN": 1.04}, "phonon_energy_meV": {"HSE06": 45, "DD-r²SCAN": 46, "HISS": 48, "r²SCAN": 42}, "Huang_Rhys_factor": {"HSE06": 25.0, "DD-r²SCAN": 25.0, "HISS": 27.0, "r²SCAN": 21.0}}, {"charge": 0, "net_spin_μB": 1, "structure_in_HSE06": "One Au lies on a 7-fold site of Hf, with 6 O at 1.96 to 2.25 Å.", "relaxation_energy_eV": {"HSE06": 1.32, "DD-r²SCAN": 1.37, "HISS": 1.47, "r²SCAN": 1.15}, "phonon_energy_meV": {"HSE06": 39, "DD-r²SCAN": 39, "HISS": 41, "r²SCAN": 37}, "Huang_Rhys_factor": {"HSE06": 30.0, "DD-r²SCAN": 31.0, "HISS": 32.0, "r²SCAN": 27.0}}], "electron_capture": {"reaction": "Au_Hf(+1) + e⁻ → Au_Hf(0)", "centre": "attractive", "energy_released_eV": {"HSE06": 4.03, "DD-r²SCAN": 4.57, "HISS": 4.45, "r²SCAN": 3.5}, "barrier_rests_on_an_extended_curve_in": "HSE06, DD-r²SCAN, HISS and r²SCAN", "Marcus's_barrier_eV": {"HSE06": 1.47, "DD-r²SCAN": 1.97, "HISS": 1.58, "r²SCAN": 1.33}, "emitted_light_eV": {"HSE06": 2.71, "DD-r²SCAN": 3.2, "HISS": 2.99, "r²SCAN": 2.35}, "its_width_at_0_K_eV": {"HSE06": 0.62, "DD-r²SCAN": 0.63, "HISS": 0.66, "r²SCAN": 0.57}, "absorbed_light_that_frees_the_carrier_eV": {"HSE06": 5.28, "DD-r²SCAN": 5.86, "HISS": 5.86, "r²SCAN": 4.54}, "doubts_on_the_cross_section": "In HSE06 the capture releases over three times its relaxation energy, where one vibration gives far too little, and other routes usually take over. An attractive centre often captures much faster through its hydrogen-like states.", "direct_multiphonon_cross_section_at_300_K_cm²": {"HSE06": "under 1e-24", "DD-r²SCAN": "under 1e-24", "HISS": "under 1e-24", "r²SCAN": 2.4e-24}, "in_HSE06": {"coupling_eV_per_u½Å": 0.039, "coupling_taken_at": "Au_Hf(0)", "Sommerfeld_factor_at_300_K": 10.0}}, "hole_capture": {"reaction": "Au_Hf(0) + h⁺ → Au_Hf(+1)", "centre": "neutral", "energy_released_eV": {"HSE06": 1.69, "DD-r²SCAN": 2.01, "HISS": 2.12, "r²SCAN": 1.08}, "barrier_on_the_curves_eV": {"HSE06": 0.05, "r²SCAN": 0.0}, "Marcus's_barrier_eV": {"HSE06": 0.03, "DD-r²SCAN": 0.09, "HISS": 0.08, "r²SCAN": 0.0}, "emitted_light_eV": {"HSE06": 0.44, "DD-r²SCAN": 0.72, "HISS": 0.71}, "its_width_at_0_K_eV": {"DD-r²SCAN": 0.56}, "absorbed_light_that_frees_the_carrier_eV": {"HSE06": 3.01, "DD-r²SCAN": 3.38, "HISS": 3.59, "r²SCAN": 2.23}, "direct_multiphonon_cross_section_at_300_K_cm²": {"HSE06": 1.9e-17, "DD-r²SCAN": 3.3e-18, "HISS": 4.4e-18, "r²SCAN": 6e-17}, "its_range_among_the_hybrids_in_decades": 0.8, "in_HSE06": {"coupling_eV_per_u½Å": 0.0018, "coupling_taken_at": "Au_Hf(+1)", "Sommerfeld_factor_at_300_K": 1.0, "coefficient_at_300_K_cm³_per_s": 1.3e-10, "cross_section_cm²": {"150 K": 2.1e-17, "450 K": 1.9e-17}, "its_activation_energy_near_300_K_eV": 0.0}}, "agreement_between_methods": {"the_level_lies": {"in the gap's lower half": "HSE06, DD-r²SCAN, HISS and r²SCAN"}, "the_lower_barrier_on_the_curves_is": {"the hole's": "HSE06, DD-r²SCAN, HISS and r²SCAN"}, "the_electron's_capture_is": {"inverted": "HSE06, DD-r²SCAN, HISS and r²SCAN"}, "the_hole's_capture_is": {"inverted": "HSE06, DD-r²SCAN, HISS and r²SCAN"}, "range_of_λ_among_the_hybrids_as_percent_of_its_mean": 11}, "atoms_in_HSE06": {"orbital_that_takes_the_carrier": "By Löwdin's projections at x = 0.5 and one k-point, which can make like atoms differ, it has 33% on Au1 (mostly d), 21% on O3 (mostly p) and 16% on O4 (mostly p), and 1% on the half of the atoms that is furthest from the defect.", "bonds_and_near_distances_that_change_most_Å_from_+1_to_0": ["O4–Au1 2.009 → 2.247", "O3–Au1 2.008 → 2.199", "O3–Hf4 2.164 → 2.037", "O4–Hf2 2.312 → 2.194", "O4–Hf1 2.249 → 2.134", "Hf3–O3 2.200 → 2.101"], "columns": "atom | place at x = 0, in Å from the defect's middle | move to x = 1, in Å | moments at x = 0 and 1, in μB | Bader charges likewise", "nearest_atoms": ["Au1 | 0.00 0.00 0.00 | 0.00 0.01 -0.01 | 0.00 0.41 | 1.78 1.55", "O1 | 1.70 0.96 0.04 | 0.02 0.00 -0.01 | 0.00 0.03 | -1.10 -1.14", "O2 | 0.70 -0.80 1.63 | 0.01 -0.01 -0.01 | 0.00 0.03 | -1.08 -1.12", "O3 | 0.98 -1.49 -0.93 | 0.07 -0.17 -0.06 | 0.00 0.25 | -1.12 -1.18", "O4 | -1.07 1.41 0.96 | -0.19 0.14 0.08 | 0.00 0.15 | -1.19 -1.28", "O5 | -1.58 -1.15 0.63 | -0.03 0.00 0.03 | 0.00 0.03 | -1.19 -1.24", "O6 | -0.74 1.15 -1.57 | -0.01 0.05 0.01 | 0.00 0.02 | -1.20 -1.24", "Hf1 | -2.77 0.32 1.94 | 0.00 0.02 0.00 | 0.00 0.00 | 2.77 2.77", "Hf2 | -2.31 2.45 -0.69 | -0.01 0.01 0.03 | 0.00 0.00 | 2.78 2.77", "Hf3 | 0.29 -2.23 -2.88 | 0.04 -0.02 0.01 | 0.00 0.01 | 2.77 2.77", "Hf4 | 2.77 -2.67 -0.65 | 0.01 -0.03 -0.03 | 0.00 0.02 | 2.78 2.76", "O7 | -1.65 3.89 0.75 | -0.01 0.10 -0.02 | 0.00 0.01 | -1.41 -1.40"]}, "curves_in_HSE06": {"columns": "x | Q in u½Å | the cell's energy in eV above its own minimum, of Au_Hf(+1) | of Au_Hf(0). Brackets mark a point that the curve leaves out, as one charge's electrons are changing their state there or before it, and a dash one that wasn't obtained.", "points": ["-1.23 | -2.77 | 2.642 | –", "-0.95 | -2.13 | 1.435 | –", "-0.66 | -1.48 | 0.632 | –", "-0.35 | -0.80 | 0.169 | (1.570)", "0.00 | 0.00 | 0.000 | 1.033", "0.25 | 0.56 | 0.072 | 0.562", "0.50 | 1.13 | 0.270 | 0.242", "0.75 | 1.69 | 0.574 | 0.059", "1.00 | 2.25 | 0.963 | 0.000", "1.38 | 3.11 | 1.683 | 0.129", "1.83 | 4.13 | (2.609) | 0.583", "2.31 | 5.20 | (3.501) | 1.379", "2.84 | 6.39 | – | 2.554"]}, "host_crystal": {"primitive_cell_Å": ["5.1136 0.0000 -0.0068", "0.0000 5.1816 0.0000", "-0.8647 0.0000 5.2237"], "supercell_matrix": [[-1, 2, -1], [1, 2, 1], [2, -1, -1]], "nearest_image_Å": 12.4, "means_over_directions_in_r²SCAN": {"optical_permittivity": 4.55, "static_permittivity": 17.6, "mean_longitudinal_optical_phonon_meV": 83}, "masses_of_one_band_and_valley_in_HSE06": {"electron": {"density_of_states": 1.6, "harmonic_mean": 1.3}, "hole": {"density_of_states": 3.1, "harmonic_mean": 2.7}}}, "notes_on_the_results": {"notes_with_values_in_HSE06_unless_they_name_another_method": ["This Au_Hf(0) lies 0.04 eV above the lowest that was found at that charge. The level between the two charges' lowest states is at 1.65 eV from the valence band's edge.", "Au_Hf(0) is never the lowest charge (a negative U), by at least 0.26 eV: +1 and -1 are equal at 1.39 eV from the valence band's edge.", "When the lowest Au_Hf(0) was given a hole, it relaxed to a state 0.15 eV above the lowest Au_Hf(+1)."]}, "run_times": ["HSE06 relaxation and search for lower electronic states in our DFT code, 4 runs (144 atoms): 27 to 44 s each on one H200.", "HSE06 in our DFT code: both charges' relaxations, the points of both curves, and the searches for lower electronic states (144 atoms): 238 s on one H200.", "HSE06 relaxation of the perfect supercell, and band edges in the primitive cell, in our DFT code (144 atoms): 19 s on one H200.", "HSE06 electron–phonon couplings with the band edges in our DFT code (144 atoms): 152 s on one H200.", "DD-r²SCAN in our DFT code: both charges' relaxations, the points of both curves, and the searches for lower electronic states (144 atoms): 286 s on one H200.", "DD-r²SCAN relaxation of the perfect supercell, and band edges in the primitive cell, in our DFT code (144 atoms): 17 s on one H200.", "HISS in our DFT code: both charges' relaxations, the points of both curves, and the searches for lower electronic states (144 atoms): 308 s on one H200.", "HISS relaxation of the perfect supercell, and band edges in the primitive cell, in our DFT code (144 atoms): 49 s on one H200.", "r²SCAN in our DFT code: both charges' relaxations, the points of both curves, and the searches for lower electronic states (144 atoms): 1,128 s on 32 vCPUs (Intel Xeon).", "r²SCAN relaxation of the perfect supercell, and band edges in the primitive cell, in our DFT code (144 atoms): 20 s on 32 vCPUs (AMD EPYC)."]}